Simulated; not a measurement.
{"formula": "CaSc3Al8", "space_group": "P3m1", "property": "relaxed structure and formation energy", "method": {"name": "r²SCAN", "program": "dft", "known_error": "On alloys and other crystals with few anions or none in our tests, it missed measured formation enthalpies by 0.05 eV per atom and volumes by 1.5% on average. Its competing phases and elements may have used any of our builds. Put on one zero, their energies agreed within 0.13 meV per atom in nine of ten, but about one magnetic run in fifty ended in another state."}, "notes": ["A learned potential took the relaxation's first steps, and DFT finished it. No distortion of lower symmetry was looked for, except any that an order of spins or orbitals brings, so the crystal may be unstable against one.", "The hull is built from a list of measured and predicted phases of these elements, in the same method. Most of those were relaxed by a learned potential and then loosely by DFT, which in a few left the potential's cell as it was.", "In our tests the cohesive energies of 22 transition metals missed by 0.4 eV per atom on average, and a compound carries its elements' errors in proportion.", "The states at the Fermi level are averaged over about 0.1 eV.", "A label such as Sc1 counts that element's sites, in the structure's order.", "The formation energy is relative to fcc Ca, hcp Sc (ferromagnetic in r²SCAN, unlike the real metal; the moments lower that metal by about 40 meV per Sc atom) and fcc Al."], "caution": "Some of these results are doubtful; see the notes after them.", "structure": {"cell": {"a": 5.391, "c": 8.92}, "sites": [["Ca", "1a", 0, 0, 0], ["Sc", "1a", 0, 0, 0.369], ["Sc", "1b", "1/3", "2/3", 0.5006], ["Sc", "1b", "1/3", "2/3", 0.8615], ["Al", "1c", "2/3", "1/3", 0.4347], ["Al", "1c", "2/3", "1/3", 0.9333], ["Al", "3d", 0.4962, 0.5038, 0.191], ["Al", "3d", 0.8366, 0.1634, 0.6779]], "relaxed_in": "r²SCAN", "before_relaxation": {"source": "a calculated one from the Alexandria database", "space_group": "P3m1", "cell": {"a": 5.432, "c": 8.87}, "sites": [["Ca", "1a", 0, 0, 0], ["Sc", "1a", 0, 0, 0.3711], ["Sc", "1b", "1/3", "2/3", 0.5009], ["Sc", "1b", "1/3", "2/3", 0.8633], ["Al", "1c", "2/3", "1/3", 0.4349], ["Al", "1c", "2/3", "1/3", 0.9336], ["Al", "3d", 0.495, 0.505, 0.1907], ["Al", "3d", 0.8377, 0.1623, 0.6784]]}}, "values": {"formation_energy_eV_per_atom": -0.452, "energy_above_hull_meV_per_atom": 37, "cohesive_energy_eV_per_atom": 4.03, "band_gap_eV": 0.0, "states_at_fermi_level_per_eV_per_atom": 0.63, "unenhanced_sommerfeld_coefficient_mJ_per_K2_per_mol_of_atoms": 1.49, "density_g_per_cm3": 2.89, "volume_Å3_per_atom": 18.71, "magnetic_order": "none", "dimensions_of_bonding": 3, "is_polar": true, "nearest_neighbours_Å": {"Al–Al": 2.63, "Sc–Al": 3.13, "Ca–Al": 3.17}, "neighbours": {"Ca": "12 Al (3 at 3.17, 6 at 3.19 and 3 at 3.25 Å) and 4 Sc (1 at 3.29 and 3 at 3.35 Å)", "Sc1": "12 Al (6 at 3.13, 3 at 3.15 and 3 at 3.17 Å), 1 Ca at 3.29 Å and 3 Sc at 3.33 Å", "Sc2": "12 Al (6 at 3.13, 3 at 3.15 and 3 at 3.17 Å) and 4 Sc (1 at 3.22 and 3 at 3.33 Å)", "Sc3": "12 Al (6 at 3.15, 3 at 3.18 and 3 at 3.31 Å), 1 Sc at 3.22 Å and 3 Ca at 3.35 Å", "Al1": "6 Al at 2.69 Å and 6 Sc at 3.17 Å [icosahedron]", "Al2": "6 Al (3 at 2.78 and 3 at 2.80 Å), 3 Ca at 3.17 Å and 3 Sc at 3.18 Å [icosahedron]", "Al3": "6 Al at 2.63 to 2.80 Å, 4 Sc (2 at 3.13, 1 at 3.15 and 1 at 3.31 Å) and 2 Ca at 3.19 Å [icosahedron]", "Al4": "6 Al at 2.64 to 2.78 Å, 5 Sc (2 at 3.13 and 3 at 3.15 Å) and 1 Ca at 3.25 Å [icosahedron]"}, "lowest_mixture_of_other_formulas": [{"formula": "ScAl2", "space_group": "Fd-3m", "share_of_atoms": 0.75, "formation_energy_eV_per_atom": -0.53, "structure_is_from": "the Materials Project"}, {"formula": "CaAl2", "space_group": "Fd-3m", "share_of_atoms": 0.25, "formation_energy_eV_per_atom": -0.363, "structure_is_from": "the Materials Project"}], "energy_above_that_mixture_meV_per_atom": 37}, "notes_on_the_results": {"notes": ["Another structure of this formula, one from Alexandria in space group R3m, lies 9 meV per atom below the crystal. That structure has a formation energy of −0.460 eV per atom and 18.7 Å³ per atom, and is listed with 12 atoms in its primitive cell. On its own mesh of k-points, that structure's gap is zero in r²SCAN.", "No lower state came from starting with parallel or opposed spins."]}, "run_times": {"relaxation_and_ground_state": ["The learned potential PET-MAD, first guess at the structure, which DFT may not use (12 atoms): 9 s on 4 vCPUs (AMD EPYC).", "r²SCAN single point, 9 runs (12 atoms): from 10 s (196 k-points, light settings) to 25 s (196 k-points, spin-polarised, light settings) on 4 vCPUs (AMD EPYC), summing to 2.6 min.", "r²SCAN single point, 2 runs (24 atoms, spin-polarised, light settings): 13 s (98 k-points) and 16 s (96 k-points) on 16 vCPUs (AMD EPYC).", "r²SCAN relaxation (12 atoms, 240 k-points, 5 steps): 12 s on 16 vCPUs (AMD EPYC).", "r²SCAN single point with band energies (12 atoms, 243 k-points, bands at 139 k-points): 12 s on 16 vCPUs (AMD EPYC).", "Together these used 25 vCPU-minutes."]}}